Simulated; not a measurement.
{"material": "IrO₂ on CdSe(0001)", "family": "semiconductors under one contact", "design": {"semiconductor": "CdSe", "face": "(0001)", "contact": "IrO2"}, "name": "IrO₂ on CdSe(0001)", "semiconductor": "CdSe", "semiconductor_face": "(0001)", "contact": "IrO2", "contact_structure": "rutile type", "contact_space_group": "P4_2/mnm", "spin": "none, so any magnetic order is left out", "terminating_element": null, "segregated_element": null, "method": "Periodic cells of alternating semiconductor and contact, each with two interfaces and its own orientation of the contact, which takes the strain. The learned potential PET-MAD chose each cell's endings and arrangement. Our DFT code then relaxed all but the semiconductor's middle in r²SCAN (PAW, 480 eV). A barrier joins r²SCAN's Fermi level to the bulk's HSE06 band edges through the electrostatic potential in that middle, with spin–orbit coupling in the valence edge. It is the named face's, and the interface energy is the mean of that face's and the opposite one's. The interface energy is against the bulk semiconductor and the strained contact, whose strain energy is the learned potential's, at the chemical potentials given, which are in the middle of any range that is left free, and against the pure element for any added atoms. That with no reservoir has each cell at the potentials that favour it least, of those that the two crystals allow. A relaxation has settled once its forces are under 0.12 eV/Å and the next step promises under 0.03 eV, or once they are under 0.35 eV/Å and two steps have gained under 0.03 eV.", "check_against_measurements": {"summary": "The calculated electron barriers were compared with 84 published values, for cleanly laid metals and a few silicides on 16 semiconductors, and their difference between two semiconductors under one contact was 0.42 eV off (root mean square), or 0.38 eV without two partly finished cases. Diamond, SiC, GaN and ZnO were then set aside, as their barriers had been 0.6 to 1.2 eV off in separate checks of changing the contact, and on the other eleven it was 0.30 eV off, against 0.58 eV for predicting none, with barriers that were 0.16 eV too low on average, and nearly 0.4 eV on ZnS, ZnTe and CdTe. The difference between two contacts on one III–V crystal was worse than predicting none, and so was that between two nitrides or other such compounds on Si or Ge. On Ge, counting a later comparison, six of the seven contacts that were calculated under 0.35 eV measure 0.49 to 0.60. The ordered alloys, InAs, GaSb, AlSb, AlP, BP, BAs, BeTe, CdSe, the polar faces of CdS, compound contacts on any of these but Si and Ge, hole barriers, interface energies and the effect of changing the face are unchecked.", "properties": {"electron barrier": {"bar": "missed, with an error in a change of 0.42 eV, against a bar of 0.40 and 1.50 for predicting no change, once two partly finished cases are counted", "least_change_taken_as_resolved": "0.45 eV"}}, "failed": {"a barrier's change between two contacts on one III–V crystal": "an error in a change of 0.22 eV, against a bar of 0.40 and 0.17 for predicting no change", "a barrier's change between two nitrides or other such compounds on Si or Ge": "an error in a change of 0.36 eV, against a bar of 0.40 and 0.26 for predicting no change"}}, "notes": ["with one cell, the barrier is that of the arrangement found, and another search could give a different one", "on this polar face the barrier is rough, as the potential's slope in the semiconductor's middle is followed in a straight line to the face", "every interface is clean and at 0 K; the search lets the outer 3 to 4 Å of each crystal mix, which for a reactive metal can take up most or all of the contact, as that may be only 11 Å thick", "the search is short and can miss the lowest arrangement, and the barriers have no image lowering or band bending", "the k-mesh is shifted to leave out the zone's centre, so states at a band's very edge aren't sampled; a negative barrier means that the Fermi level lies in the band, and its size is rough", "VASP supplied the band edges' small steps from the k-mesh to the true extrema, and the spin–orbit shift", "the search could add or remove outer atoms, so the element that meets the contact needn't be the one that usually ends this face"], "electron_barrier_eV": 0.17, "hole_barrier_eV": 1.24, "hse06_band_gap_eV": 1.41, "interface_energy_J_per_m2": 0.12, "interface_energy_with_no_reservoir_J_per_m2": 1.14, "values_are": "means over the cells", "cells_without_a_result": 0, "barrier_standard_error_eV": 0.14, "barrier_standard_error_is": "from the 0.14 eV by which such a contact's cells usually scatter", "chemical_potentials_against_the_elements_eV": {"Cd": -0.76, "Se": -0.76, "Ir": -1.42, "O": -0.71}, "cells": [{"contact_face": "(110)", "contact_strains_percent": [0.9, -3.0], "area_angstrom2": 98.1, "formula": "Cd50Ir40O89Se42", "electron_barrier_eV": 0.17, "hole_barrier_eV": 1.24, "interface_energy_J_per_m2": 0.12, "rough_electron_barrier_at_the_opposite_face_eV": 0.08, "depth_of_the_deepest_atom_whose_bonding_differs_from_the_bulks_angstrom": 4.2, "k_mesh": [4, 2, 1], "largest_force_eV_per_angstrom": 0.049, "relaxation_settled": true, "thickest_mixed_layer_angstrom": 0.0, "contact_atoms": 129, "contact_atoms_over_3.6_angstrom_from_the_semiconductors": 76, "structure_from_the_learned_potential": {"lattice_angstrom": [[-8.692, 0.0, 0.0], [2.173, -11.292, 0.0], [3.844, -3.187, 40.372]], "species": ["O", "O", "O", "O", "O", "O", "O", "O", "Ir", "O", "O", "Ir", "Ir", "Ir", "Ir", "Ir", "Ir", "Ir", "Ir", "Ir", "O", "O", "O", "O", "O", "O", "O", "O", "O", "O", "O", "O", "O", "O", "O", "Cd", "Cd", "Cd", "Cd", "Cd", "Cd", "Se", "Se", "Se", "Se", "Se", "Se", "Cd", "Cd", "Cd", "Cd", "Cd", "Cd", "Se", "Se", "Se", "Se", "Se", "Se", "Cd", "Cd", "Cd", "Cd", "Cd", "Cd", "Se", "Se", "Se", "Se", "Se", "Se", "Cd", "Cd", "Cd", "Cd", "Cd", "Cd", "Se", "Se", "Se", "Se", "Se", "Se", "Cd", "Cd", "Cd", "Cd", "Cd", "Cd", "Se", "Se", "Se", "Se", "Se", "Se", "Cd", "Cd", "Cd", "Cd", "Cd", "Cd", "Se", "Se", "Se", "Se", "Se", "Se", "Cd", "Cd", "Cd", "Cd", "Cd", "Cd", "Se", "Se", "Se", "Se", "Se", "Cd", "Cd", "Cd", "Cd", "Cd", "Cd", "Cd", "Cd", "Se", "O", "O", "O", "O", "O", "O", "O", "O", "O", "O", "O", "Ir", "O", "Ir", "O", "Ir", "Ir", "Ir", "O", "Ir", "O", "Ir", "O", "Ir", "O", "O", "Ir", "Ir", "O", "O", "O", "O", "O", "O", "O", "O", "O", "O", "O", "O", "O", "O", "O", "O", "Ir", "Ir", "Ir", "Ir", "Ir", "Ir", "Ir", "Ir", "Ir", "Ir", "O", "O", "O", "O", "O", "O", "O", "O", "O", "O", "O", "O", "O", "O", "O", "O", "O", "O", "O", "O", "Ir", "Ir", "Ir", "Ir", "Ir", "Ir", "Ir", "Ir", "Ir", "Ir", "O", "O", "O", "O", "O", "O", "O", "O", "O", "O"], "cartesian_positions_angstrom": [[0.764, -10.534, -15.631], [-1.391, -8.259, -15.629], [-5.707, -3.738, -15.618], [-7.898, -1.47, -15.618], [-3.55, -6.007, -15.61], [0.6, -4.006, -14.45], [-1.634, -1.8, -14.433], [-5.967, -6.313, -14.395], [-0.311, -9.396, -14.402], [-3.799, -8.521, -14.333], [-1.622, -10.818, -14.3], [-6.772, -2.574, -14.384], [-0.341, -0.386, -14.384], [0.805, -5.977, -14.407], [-1.342, -3.744, -14.409], [-2.43, -7.099, -14.37], [-4.665, -4.906, -14.365], [-5.771, -8.281, -14.368], [-3.561, -10.492, -14.349], [-3.56, -1.521, -14.371], [-1.116, -5.697, -14.444], [-5.481, -1.17, -14.364], [0.994, -7.967, -14.392], [-5.521, -10.244, -14.379], [-3.311, -3.496, -14.344], [-5.714, -3.74, -13.115], [-7.894, -1.466, -13.104], [0.694, -10.522, -13.07], [-3.543, -5.99, -13.048], [-1.328, -8.282, -13.057], [-1.202, -3.729, -12.526], [0.839, -5.9, -12.519], [-3.565, -1.631, -12.472], [-3.562, -10.305, -12.38], [-5.927, -8.464, -12.404], [-3.802, -7.994, -11.834], [-5.689, -10.731, -11.817], [-7.811, -3.827, -11.808], [0.677, -7.906, -11.772], [-1.475, -10.905, -11.741], [-3.264, -3.685, -11.769], [-6.638, -3.712, -9.425], [-6.515, -11.288, -9.395], [-4.275, -7.538, -9.291], [-2.31, -3.806, -9.281], [0.073, -7.57, -9.257], [-2.123, -11.246, -9.217], [-6.441, -8.831, -8.394], [-0.046, -5.018, -8.429], [-2.117, -8.756, -8.369], [-4.485, -5.022, -8.415], [-6.539, -1.239, -8.434], [-2.18, -1.308, -8.422], [-6.519, -8.782, -5.757], [0.0, -5.018, -5.757], [-2.173, -8.782, -5.757], [-4.346, -5.018, -5.757], [-6.519, -1.255, -5.757], [-2.173, -1.255, -5.757], [-4.346, -7.528, -4.877], [-6.519, -3.764, -4.877], [0.0, -7.528, -4.877], [-2.173, -3.764, -4.877], [-4.346, 0.0, -4.877], [0.0, 0.0, -4.877], [-4.346, -7.528, -2.212], [-6.519, -3.764, -2.212], [0.0, -7.528, -2.212], [-2.173, -3.764, -2.212], [-4.346, 0.0, -2.212], [0.0, 0.0, -2.212], [-6.519, -8.782, -1.332], [0.0, -5.018, -1.332], [-2.173, -8.782, -1.332], [-4.346, -5.018, -1.332], [-6.519, -1.255, -1.332], [-2.173, -1.255, -1.332], [-6.519, -8.782, 1.332], [0.0, -5.018, 1.332], [-2.173, -8.782, 1.332], [-4.346, -5.018, 1.332], [-6.519, -1.255, 1.332], [-2.173, -1.255, 1.332], [-4.346, -7.528, 2.212], [-6.519, -3.764, 2.212], [0.0, -7.528, 2.212], [-2.173, -3.764, 2.212], [-4.346, 0.0, 2.212], [0.0, 0.0, 2.212], [-4.346, -7.528, 4.877], [-6.519, -3.764, 4.877], [0.0, -7.528, 4.877], [-2.173, -3.764, 4.877], [-4.346, 0.0, 4.877], [0.0, 0.0, 4.877], [-6.519, -8.782, 5.757], [0.0, -5.018, 5.757], [-2.173, -8.782, 5.757], [-4.346, -5.018, 5.757], [-6.519, -1.255, 5.757], [-2.173, -1.255, 5.757], [-6.577, -8.742, 8.419], [0.012, -5.008, 8.386], [-2.268, -8.723, 8.41], [-4.223, -5.098, 8.453], [-6.469, -1.322, 8.446], [-2.23, -1.338, 8.421], [2.16, -11.315, 8.646], [-2.152, -11.202, 9.197], [-6.454, -3.912, 9.258], [-0.086, -7.52, 9.321], [-4.426, -7.538, 9.527], [-2.101, -3.86, 9.525], [-0.217, -7.042, 11.859], [-6.168, -4.072, 11.848], [-2.025, -11.156, 11.911], [-1.798, -3.083, 12.02], [-4.598, -8.236, 12.064], [-1.933, -8.633, 13.155], [-4.218, -2.78, 13.23], [-7.046, -8.243, 13.267], [-5.001, -6.006, 13.316], [-7.93, -2.982, 13.449], [-1.585, -5.137, 13.568], [-2.319, -0.069, 13.678], [-3.804, -11.239, 13.779], [-8.495, -0.346, 13.884], [0.095, -9.246, 14.428], [-3.83, -4.62, 14.455], [-6.021, -2.205, 14.456], [-2.026, -6.964, 14.53], [-6.223, -6.947, 15.034], [0.221, -4.577, 15.057], [-3.974, -9.279, 15.156], [-4.036, -0.167, 15.212], [-1.922, -2.36, 15.23], [-5.984, -4.378, 16.304], [-8.144, -2.131, 16.387], [-7.322, -5.782, 16.32], [-6.471, -9.472, 16.303], [-8.406, -0.163, 16.363], [0.511, -11.155, 16.419], [0.273, -9.181, 16.375], [-5.135, -8.076, 16.353], [-6.189, -2.394, 16.385], [-3.83, -6.649, 16.432], [-4.031, -4.668, 16.396], [0.049, -7.202, 16.362], [-1.896, -6.933, 16.42], [-1.652, -8.894, 16.474], [-0.799, -3.51, 16.429], [-6.441, -0.431, 16.439], [-2.098, -4.949, 16.449], [-2.944, -10.3, 16.491], [-2.966, -1.292, 16.501], [-4.268, -2.702, 16.473], [-6.24, -6.919, 17.572], [0.317, -4.666, 17.613], [-4.076, -9.172, 17.654], [-1.857, -2.402, 17.704], [-4.046, -0.146, 17.72], [-1.872, -6.917, 18.389], [-4.074, -4.682, 18.378], [0.307, -9.17, 18.367], [-6.243, -2.435, 18.369], [-8.396, -0.136, 18.372], [0.524, -6.641, 19.577], [-1.65, -4.386, 19.606], [-5.998, -8.896, 19.577], [-3.824, -2.13, 19.632], [-3.822, -11.158, 19.613], [-4.058, -9.18, 19.604], [-6.231, -6.921, 19.557], [-4.053, -0.151, 19.647], [0.292, -4.667, 19.582], [-1.88, -2.409, 19.64], [-0.791, -8.052, 19.607], [-2.971, -5.796, 19.607], [1.38, -10.308, 19.597], [-5.145, -3.541, 19.602], [-7.314, -1.279, 19.594], [-2.113, -9.465, 19.624], [-4.291, -7.207, 19.587], [-2.109, -0.432, 19.64], [-6.462, -4.95, 19.58], [0.061, -2.692, 19.608], [-1.884, -6.926, 20.839], [-4.058, -4.666, 20.837], [0.294, -9.186, 20.836], [-6.228, -2.405, 20.83], [-8.396, -0.147, 20.829], [-4.053, -9.191, 21.557], [-6.234, -6.926, 21.528], [-4.054, -0.16, 21.596], [0.28, -4.667, 21.55], [-1.891, -2.416, 21.592], [-1.65, -8.906, 22.798], [-3.825, -6.642, 22.786], [0.523, -11.164, 22.796], [-6.0, -4.388, 22.778], [-8.173, -2.13, 22.785], [-8.404, -0.152, 22.788], [0.291, -9.189, 22.798], [-6.233, -2.413, 22.788], [-1.883, -6.93, 22.798], [-4.059, -4.666, 22.796], [-2.971, -10.314, 22.801], [-5.147, -8.054, 22.77], [-2.969, -1.283, 22.825], [-7.321, -5.798, 22.773], [-0.798, -3.542, 22.806], [-6.462, -0.438, 22.796], [-6.462, -9.47, 22.782], [-4.29, -2.694, 22.808], [0.056, -7.215, 22.784], [-2.116, -4.955, 22.808], [-4.064, -9.184, 23.997], [-6.243, -6.934, 23.989], [-4.049, -0.136, 24.036], [0.292, -4.673, 24.017], [-1.882, -2.421, 24.044]]}, "structure_relaxed_in_r2scan": {"lattice_angstrom": [[-8.692, 0.0, 0.0], [2.173, -11.292, 0.0], [3.846, -3.182, 40.395]], "species": ["O", "O", "O", "O", "O", "O", "O", "O", "Ir", "O", "O", "Ir", "Ir", "Ir", "Ir", "Ir", "Ir", "Ir", "Ir", "Ir", "O", "O", "O", "O", "O", "O", "O", "O", "O", "O", "O", "O", "O", "O", "O", "Cd", "Cd", "Cd", "Cd", "Cd", "Cd", "Se", "Se", "Se", "Se", "Se", "Se", "Cd", "Cd", "Cd", "Cd", "Cd", "Cd", "Se", "Se", "Se", "Se", "Se", "Se", "Cd", "Cd", "Cd", "Cd", "Cd", "Cd", "Se", "Se", "Se", "Se", "Se", "Se", "Cd", "Cd", "Cd", "Cd", "Cd", "Cd", "Se", "Se", "Se", "Se", "Se", "Se", "Cd", "Cd", "Cd", "Cd", "Cd", "Cd", "Se", "Se", "Se", "Se", "Se", "Se", "Cd", "Cd", "Cd", "Cd", "Cd", "Cd", "Se", "Se", "Se", "Se", "Se", "Se", "Cd", "Cd", "Cd", "Cd", "Cd", "Cd", "Se", "Se", "Se", "Se", "Se", "Cd", "Cd", "Cd", "Cd", "Cd", "Cd", "Cd", "Cd", "Se", "O", "O", "O", "O", "O", "O", "O", "O", "O", "O", "O", "Ir", "O", "Ir", "O", "Ir", "Ir", "Ir", "O", "Ir", "O", "Ir", "O", "Ir", "O", "O", "Ir", "Ir", "O", "O", "O", "O", "O", "O", "O", "O", "O", "O", "O", "O", "O", "O", "O", "O", "Ir", "Ir", "Ir", "Ir", "Ir", "Ir", "Ir", "Ir", "Ir", "Ir", "O", "O", "O", "O", "O", "O", "O", "O", "O", "O", "O", "O", "O", "O", "O", "O", "O", "O", "O", "O", "Ir", "Ir", "Ir", "Ir", "Ir", "Ir", "Ir", "Ir", "Ir", "Ir", "O", "O", "O", "O", "O", "O", "O", "O", "O", "O"], "cartesian_positions_angstrom": [[0.765, -10.532, -15.635], [-1.386, -8.256, -15.627], [-5.708, -3.736, -15.626], [-7.896, -1.472, -15.629], [-3.552, -6.0, -15.61], [0.597, -4.001, -14.464], [-1.633, -1.794, -14.452], [-5.974, -6.3, -14.413], [-0.309, -9.395, -14.405], [-3.797, -8.518, -14.364], [-1.623, -10.806, -14.343], [-6.773, -2.574, -14.403], [-0.338, -0.384, -14.407], [0.803, -5.98, -14.42], [-1.351, -3.745, -14.424], [-2.435, -7.102, -14.384], [-4.669, -4.901, -14.379], [-5.767, -8.271, -14.386], [-3.563, -10.495, -14.373], [-3.56, -1.511, -14.394], [-1.12, -5.698, -14.441], [-5.479, -1.176, -14.386], [0.997, -7.97, -14.403], [-5.523, -10.243, -14.395], [-3.318, -3.496, -14.36], [-5.726, -3.733, -13.139], [-7.888, -1.456, -13.134], [0.711, -10.545, -13.102], [-3.549, -6.002, -13.079], [-1.338, -8.266, -13.08], [-1.21, -3.693, -12.514], [0.847, -5.901, -12.506], [-3.574, -1.6, -12.467], [-3.567, -10.268, -12.367], [-5.936, -8.484, -12.387], [-3.829, -7.991, -11.858], [-5.696, -10.725, -11.848], [-7.824, -3.833, -11.819], [0.692, -7.902, -11.782], [-1.524, -10.884, -11.76], [-3.253, -3.628, -11.774], [-6.646, -3.726, -9.418], [-6.487, -11.297, -9.396], [-4.267, -7.532, -9.293], [-2.311, -3.812, -9.274], [0.073, -7.59, -9.254], [-2.101, -11.26, -9.206], [-6.424, -8.835, -8.398], [-0.056, -5.039, -8.433], [-2.122, -8.766, -8.369], [-4.495, -5.021, -8.414], [-6.513, -1.247, -8.439], [-2.141, -1.307, -8.426], [-6.519, -8.782, -5.757], [0.0, -5.018, -5.757], [-2.173, -8.782, -5.757], [-4.346, -5.018, -5.757], [-6.519, -1.255, -5.757], [-2.173, -1.255, -5.757], [-4.346, -7.528, -4.877], [-6.519, -3.764, -4.877], [0.0, -7.528, -4.877], [-2.173, -3.764, -4.877], [-4.346, 0.0, -4.877], [0.0, 0.0, -4.877], [-4.346, -7.528, -2.212], [-6.519, -3.764, -2.212], [0.0, -7.528, -2.212], [-2.173, -3.764, -2.212], [-4.346, 0.0, -2.212], [0.0, 0.0, -2.212], [-6.519, -8.782, -1.332], [0.0, -5.018, -1.332], [-2.173, -8.782, -1.332], [-4.346, -5.018, -1.332], [-6.519, -1.255, -1.332], [-2.173, -1.255, -1.332], [-6.519, -8.782, 1.332], [0.0, -5.018, 1.332], [-2.173, -8.782, 1.332], [-4.346, -5.018, 1.332], [-6.519, -1.255, 1.332], [-2.173, -1.255, 1.332], [-4.346, -7.528, 2.212], [-6.519, -3.764, 2.212], [0.0, -7.528, 2.212], [-2.173, -3.764, 2.212], [-4.346, 0.0, 2.212], [0.0, 0.0, 2.212], [-4.346, -7.528, 4.877], [-6.519, -3.764, 4.877], [0.0, -7.528, 4.877], [-2.173, -3.764, 4.877], [-4.346, 0.0, 4.877], [0.0, 0.0, 4.877], [-6.519, -8.782, 5.757], [0.0, -5.018, 5.757], [-2.173, -8.782, 5.757], [-4.346, -5.018, 5.757], [-6.519, -1.255, 5.757], [-2.173, -1.255, 5.757], [-6.578, -8.747, 8.418], [0.01, -5.006, 8.378], [-2.268, -8.73, 8.407], [-4.219, -5.093, 8.448], [-6.476, -1.324, 8.45], [-2.234, -1.332, 8.418], [2.156, -11.318, 8.672], [-2.164, -11.211, 9.212], [-6.456, -3.917, 9.27], [-0.091, -7.518, 9.326], [-4.427, -7.534, 9.522], [-2.096, -3.852, 9.521], [-0.133, -7.009, 11.854], [-6.166, -4.109, 11.845], [-2.008, -11.128, 11.901], [-1.785, -3.076, 12.012], [-4.569, -8.23, 12.054], [-1.856, -8.609, 13.11], [-4.231, -2.797, 13.2], [-7.006, -8.332, 13.285], [-4.962, -6.034, 13.354], [-7.909, -2.965, 13.455], [-1.599, -5.128, 13.582], [-2.323, -0.114, 13.694], [-3.777, -11.28, 13.784], [-8.483, -0.294, 13.845], [0.089, -9.28, 14.404], [-3.819, -4.598, 14.437], [-6.018, -2.202, 14.44], [-2.044, -6.975, 14.504], [-6.227, -6.955, 15.039], [0.23, -4.59, 15.056], [-4.01, -9.252, 15.18], [-4.045, -0.158, 15.221], [-1.915, -2.366, 15.229], [-5.985, -4.382, 16.311], [-8.147, -2.128, 16.373], [-7.325, -5.784, 16.316], [-6.482, -9.461, 16.318], [-8.407, -0.152, 16.36], [0.507, -11.155, 16.42], [0.269, -9.177, 16.374], [-5.143, -8.074, 16.36], [-6.198, -2.401, 16.39], [-3.834, -6.65, 16.432], [-4.043, -4.67, 16.4], [0.041, -7.196, 16.352], [-1.895, -6.929, 16.414], [-1.657, -8.891, 16.466], [-0.802, -3.508, 16.416], [-6.447, -0.427, 16.441], [-2.105, -4.943, 16.448], [-2.957, -10.296, 16.482], [-2.97, -1.294, 16.491], [-4.273, -2.702, 16.471], [-6.248, -6.923, 17.562], [0.312, -4.659, 17.592], [-4.081, -9.174, 17.649], [-1.862, -2.402, 17.689], [-4.053, -0.147, 17.702], [-1.872, -6.914, 18.398], [-4.074, -4.679, 18.391], [0.305, -9.164, 18.38], [-6.25, -2.434, 18.385], [-8.398, -0.138, 18.383], [0.52, -6.637, 19.574], [-1.65, -4.381, 19.606], [-6.0, -8.894, 19.582], [-3.826, -2.125, 19.636], [-3.824, -11.156, 19.622], [-4.062, -9.179, 19.601], [-6.235, -6.921, 19.551], [-4.056, -0.149, 19.64], [0.291, -4.665, 19.57], [-1.882, -2.407, 19.63], [-0.796, -8.053, 19.612], [-2.97, -5.794, 19.612], [1.378, -10.308, 19.605], [-5.148, -3.539, 19.61], [-7.317, -1.278, 19.604], [-2.118, -9.465, 19.625], [-4.293, -7.206, 19.586], [-2.114, -0.432, 19.638], [-6.465, -4.951, 19.572], [0.057, -2.69, 19.606], [-1.887, -6.926, 20.837], [-4.058, -4.665, 20.836], [0.29, -9.185, 20.841], [-6.232, -2.405, 20.837], [-8.4, -0.147, 20.836], [-4.055, -9.186, 21.56], [-6.232, -6.921, 21.53], [-4.051, -0.154, 21.596], [0.284, -4.66, 21.544], [-1.89, -2.409, 21.588], [-1.652, -8.899, 22.806], [-3.824, -6.636, 22.788], [0.524, -11.159, 22.812], [-5.999, -4.385, 22.786], [-8.173, -2.122, 22.796], [-8.403, -0.148, 22.806], [0.29, -9.185, 22.813], [-6.234, -2.41, 22.802], [-1.883, -6.925, 22.805], [-4.057, -4.663, 22.804], [-2.971, -10.311, 22.795], [-5.145, -8.046, 22.767], [-2.968, -1.281, 22.818], [-7.323, -5.799, 22.765], [-0.795, -3.54, 22.794], [-6.462, -0.435, 22.801], [-6.463, -9.465, 22.79], [-4.292, -2.69, 22.809], [0.054, -7.212, 22.784], [-2.115, -4.951, 22.801], [-4.068, -9.179, 23.989], [-6.249, -6.932, 23.98], [-4.044, -0.127, 24.026], [0.294, -4.671, 24.001], [-1.882, -2.427, 24.031]]}}], "notes_on_the_results": {"notes": ["the search could add or remove atoms at the chemical potentials given, as if from a reservoir, and the interface energy includes what that gained; had the two crystals been their only source, with pure elements left over, the same cells would give 1.14 J/m², or less if those elements reacted in turn", "the calculated gap is 0.2 to 0.4 eV narrower than the measured one"]}, "run_times": ["structure search with the learned potential PET-MAD, 2 runs (221 to 243 atoms): 1,303 to 1,884 s each on 16 vCPUs (AMD EPYC).", "r²SCAN relaxation in our DFT code (221 atoms): 706 s on 16 vCPUs (Intel Xeon).", "r²SCAN single point in our DFT code (221 atoms): 945 s on 60 vCPUs (AMD EPYC)."]}